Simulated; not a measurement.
{"series": "ZrO2 with 1 X on cation sites and 1 F on anion sites, in a cell of 32 formula units, stress-free", "what_changes": "the element X", "about": "These values are gathered from the members' own records, and the series may have further members that aren't given here. A pair of members is compared in the methods that have both. The methods disagree on it if two put it in opposite orders, each by more than any stated margin, and it's otherwise too close to tell if one is within that margin. Signs are counted likewise. A percentage is null where the mean size is within the margin. Agreement between methods doesn't show that they're right.", "quantities": [{"quantity": "the monoclinic (P2₁/c) phase's energy over the polar phase's, in meV per formula unit", "methods_and_checks": ["DFT, from structures that the learned potential PET-MAD proposed. Each semilocal functional has its own relaxations, and any other method is a single point on those of r²SCAN+rVV10. The nearest checks against measurements follow, for r²SCAN+rVV10. The tetragonal phase's energy over the monoclinic's at 0 K, against the heats of that change in hot HfO2 and ZrO2: 28% too high on 2 values (mark 30%); the change is 98% off. This missed our marks. Whether the dopants with which one lab found a high remanent polarisation (Y, La, Sr, Ba, Nd, Sm and Er) favour polar over monoclinic HfO2, at 6.25%, more than those with a low one (Al, Ga, In, Mg, Co and Ni): 42 of 42 pairs go the right way. This met our marks. The order within either group wasn't tested. Which way HfO2's phases move with more Y, Sr, Ba, Mg or Ce, against experiment: 5 of 6 go the right way. This met our marks. The wrong one is Mg's."], "members": [{"member": "Al", "r²SCAN+rVV10": -31.8, "r²SCAN": -47.8, "PBEsol": -50.5, "LDA": -38.0, "HSE06": -61.3}, {"member": "Ga", "r²SCAN+rVV10": -32.4, "r²SCAN": -48.8, "PBEsol": -50.4, "LDA": -36.6, "HSE06": -61.3}, {"member": "Sc", "r²SCAN+rVV10": -32.9, "r²SCAN": -49.1, "PBEsol": -51.4, "LDA": -38.3, "HSE06": -61.9}, {"member": "Y", "r²SCAN+rVV10": -30.7, "r²SCAN": -46.8, "PBEsol": -49.4, "LDA": -36.1, "HSE06": -59.7}, {"member": "La", "r²SCAN+rVV10": -26.2, "r²SCAN": -42.5, "PBEsol": -44.9, "LDA": -30.8, "HSE06": -55.1}, {"member": "Gd", "r²SCAN+rVV10": -29.7, "r²SCAN": -45.8, "PBEsol": -48.4, "LDA": -35.1, "HSE06": -57.8}], "agreement": {"margin": 2.0, "all methods": {"on_each_member's_sign": {"agree": 6, "disagree": 0}, "on_each_pair's_order": {"agree": 6, "disagree": 0, "too_close_to_tell": 9}}, "r²SCAN against r²SCAN+rVV10": {"on_each_member's_sign": {"agree": 6, "disagree": 0}, "on_each_pair's_order": {"agree": 8, "disagree": 0, "too_close_to_tell": 7}, "mean_difference": -16.2, "mean_absolute_difference_as_percent_of_the_mean_size": 52.9, "mean_absolute_difference_in_changes_between_members_as_percent_of_their_mean_size": 6.3}, "PBEsol against r²SCAN+rVV10": {"on_each_member's_sign": {"agree": 6, "disagree": 0}, "on_each_pair's_order": {"agree": 7, "disagree": 0, "too_close_to_tell": 8}, "mean_difference": -18.6, "mean_absolute_difference_as_percent_of_the_mean_size": 60.6, "mean_absolute_difference_in_changes_between_members_as_percent_of_their_mean_size": 9.6}, "LDA against r²SCAN+rVV10": {"on_each_member's_sign": {"agree": 6, "disagree": 0}, "on_each_pair's_order": {"agree": 8, "disagree": 0, "too_close_to_tell": 7}, "mean_difference": -5.2, "mean_absolute_difference_as_percent_of_the_mean_size": 17.0, "mean_absolute_difference_in_changes_between_members_as_percent_of_their_mean_size": 29.0}, "HSE06 against r²SCAN+rVV10": {"on_each_member's_sign": {"agree": 6, "disagree": 0}, "on_each_pair's_order": {"agree": 9, "disagree": 0, "too_close_to_tell": 6}, "mean_difference": -28.9, "mean_absolute_difference_as_percent_of_the_mean_size": 94.4, "mean_absolute_difference_in_changes_between_members_as_percent_of_their_mean_size": 17.3}}}, {"quantity": "the tetragonal (P4₂/nmc) phase's energy over the polar phase's, in meV per formula unit", "methods_and_checks": ["DFT, from structures that the learned potential PET-MAD proposed. Each semilocal functional has its own relaxations, and any other method is a single point on those of r²SCAN+rVV10. The nearest checks against measurements follow, for r²SCAN+rVV10. The tetragonal phase's energy over the monoclinic's at 0 K, against the heats of that change in hot HfO2 and ZrO2: 28% too high on 2 values (mark 30%); the change is 98% off. This missed our marks. Whether the dopants with which one lab found a high remanent polarisation (Y, La, Sr, Ba, Nd, Sm and Er) favour polar over monoclinic HfO2, at 6.25%, more than those with a low one (Al, Ga, In, Mg, Co and Ni): 42 of 42 pairs go the right way. This met our marks. The order within either group wasn't tested. Which way HfO2's phases move with more Y, Sr, Ba, Mg or Ce, against experiment: 5 of 6 go the right way. This met our marks. The wrong one is Mg's."], "members": [{"member": "Al", "r²SCAN+rVV10": 16.1, "r²SCAN": 20.0, "PBEsol": 17.0, "LDA": 0.5, "HSE06": 21.8}, {"member": "Ga", "r²SCAN+rVV10": 15.5, "r²SCAN": 18.7, "PBEsol": 16.6, "LDA": 1.2, "HSE06": 21.5}, {"member": "Sc", "r²SCAN+rVV10": 32.2, "r²SCAN": 35.7, "PBEsol": 31.2, "LDA": 15.5, "HSE06": 37.1}, {"member": "Y", "r²SCAN+rVV10": 27.9, "r²SCAN": 31.7, "PBEsol": 27.2, "LDA": 10.9, "HSE06": 33.3}, {"member": "La", "r²SCAN+rVV10": 26.8, "r²SCAN": 30.1, "PBEsol": 25.3, "LDA": 10.2, "HSE06": 31.6}, {"member": "Gd", "r²SCAN+rVV10": 27.6, "r²SCAN": 31.2, "PBEsol": 26.8, "LDA": 10.8, "HSE06": 32.7}], "agreement": {"margin": 2.0, "all methods": {"on_each_member's_sign": {"agree": 4, "disagree": 0, "too_close_to_tell": 2}, "on_each_pair's_order": {"agree": 11, "disagree": 0, "too_close_to_tell": 4}}, "r²SCAN against r²SCAN+rVV10": {"on_each_member's_sign": {"agree": 6, "disagree": 0}, "on_each_pair's_order": {"agree": 11, "disagree": 0, "too_close_to_tell": 4}, "mean_difference": 3.55, "mean_absolute_difference_as_percent_of_the_mean_size": 14.6, "mean_absolute_difference_in_changes_between_members_as_percent_of_their_mean_size": 4.3}, "PBEsol against r²SCAN+rVV10": {"on_each_member's_sign": {"agree": 6, "disagree": 0}, "on_each_pair's_order": {"agree": 11, "disagree": 0, "too_close_to_tell": 4}, "mean_difference": -0.333, "mean_absolute_difference_as_percent_of_the_mean_size": 4.1, "mean_absolute_difference_in_changes_between_members_as_percent_of_their_mean_size": 15.7}, "LDA against r²SCAN+rVV10": {"on_each_member's_sign": {"agree": 4, "disagree": 0, "too_close_to_tell": 2}, "on_each_pair's_order": {"agree": 11, "disagree": 0, "too_close_to_tell": 4}, "mean_difference": -16.2, "mean_absolute_difference_as_percent_of_the_mean_size": 66.4, "mean_absolute_difference_in_changes_between_members_as_percent_of_their_mean_size": 14.4}, "HSE06 against r²SCAN+rVV10": {"on_each_member's_sign": {"agree": 6, "disagree": 0}, "on_each_pair's_order": {"agree": 11, "disagree": 0, "too_close_to_tell": 4}, "mean_difference": 5.32, "mean_absolute_difference_as_percent_of_the_mean_size": 21.8, "mean_absolute_difference_in_changes_between_members_as_percent_of_their_mean_size": 7.3}}}, {"quantity": "the polar phase's gap, in eV", "methods_and_checks": ["DFT, from structures that the learned potential PET-MAD proposed. Each semilocal functional has its own relaxations, and any other method is a single point on those of r²SCAN+rVV10. The gap counts a defect's level. The nearest checks against measurements follow. The HSE06 gap, against a film of Hf0.5Zr0.5O2: 6% too high on 1 value (mark 10%). This met our marks."], "members": [{"member": "Al", "r²SCAN+rVV10": 4.44, "r²SCAN": 4.45, "PBEsol": 3.9, "LDA": 3.93, "HSE06": 5.56}, {"member": "Ga", "r²SCAN+rVV10": 4.44, "r²SCAN": 4.44, "PBEsol": 3.9, "LDA": 3.92, "HSE06": 5.56}, {"member": "Sc", "r²SCAN+rVV10": 4.4, "r²SCAN": 4.4, "PBEsol": 3.87, "LDA": 3.9, "HSE06": 5.52}, {"member": "Y", "r²SCAN+rVV10": 4.41, "r²SCAN": 4.41, "PBEsol": 3.88, "LDA": 3.91, "HSE06": 5.53}, {"member": "La", "r²SCAN+rVV10": 4.4, "r²SCAN": 4.4, "PBEsol": 3.86, "LDA": 3.88, "HSE06": 5.51}, {"member": "Gd", "r²SCAN+rVV10": 4.41, "r²SCAN": 4.41, "PBEsol": 3.88, "LDA": 3.91, "HSE06": 5.53}], "agreement": {"margin": 0.03, "all methods": {"on_each_member's_sign": {"agree": 6, "disagree": 0}, "on_each_pair's_order": {"agree": 2, "disagree": 0, "too_close_to_tell": 13}}, "r²SCAN against r²SCAN+rVV10": {"on_each_member's_sign": {"agree": 6, "disagree": 0}, "on_each_pair's_order": {"agree": 4, "disagree": 0, "too_close_to_tell": 11}, "mean_difference": 0.00167, "mean_absolute_difference_as_percent_of_the_mean_size": 0.0, "mean_absolute_difference_in_changes_between_members_as_percent_of_their_mean_size": null}, "PBEsol against r²SCAN+rVV10": {"on_each_member's_sign": {"agree": 6, "disagree": 0}, "on_each_pair's_order": {"agree": 2, "disagree": 0, "too_close_to_tell": 13}, "mean_difference": -0.535, "mean_absolute_difference_as_percent_of_the_mean_size": 12.1, "mean_absolute_difference_in_changes_between_members_as_percent_of_their_mean_size": null}, "LDA against r²SCAN+rVV10": {"on_each_member's_sign": {"agree": 6, "disagree": 0}, "on_each_pair's_order": {"agree": 2, "disagree": 0, "too_close_to_tell": 13}, "mean_difference": -0.508, "mean_absolute_difference_as_percent_of_the_mean_size": 11.5, "mean_absolute_difference_in_changes_between_members_as_percent_of_their_mean_size": null}, "HSE06 against r²SCAN+rVV10": {"on_each_member's_sign": {"agree": 6, "disagree": 0}, "on_each_pair's_order": {"agree": 4, "disagree": 0, "too_close_to_tell": 11}, "mean_difference": 1.12, "mean_absolute_difference_as_percent_of_the_mean_size": 25.3, "mean_absolute_difference_in_changes_between_members_as_percent_of_their_mean_size": null}}}, {"quantity": "the barrier to uniform reversal by the tetragonal structure, in meV per formula unit", "methods_and_checks": ["DFT, from structures that the learned potential PET-MAD proposed. Each semilocal functional has its own relaxations, and any other method is a single point on those of r²SCAN+rVV10. A barrier is its top over the starting state, so it leaves out the larger climb from any lower structure on the way. Barriers have no measured values. The nearest checks against measurements follow, for r²SCAN+rVV10. The steepest slope of a uniform reversal's energy against its polarisation, on the route where it's least, against the coercive fields along c of (111) HfO2 films with Ce, Y or Zr: 7.7 times as large on 5 values (mark 50%). This missed our marks. Films switch by nuclei and moving walls."], "members": [{"member": "Al", "r²SCAN+rVV10": 37.8, "r²SCAN": 36.4, "PBEsol": 37.5, "LDA": 35.9, "HSE06": 36.1}, {"member": "Ga", "r²SCAN+rVV10": 36.1, "r²SCAN": 34.4, "PBEsol": 36.3, "LDA": 35.2, "HSE06": 35.0}, {"member": "Sc", "r²SCAN+rVV10": 44.1, "r²SCAN": 43.3, "PBEsol": 43.2, "LDA": 39.9, "HSE06": 43.4}, {"member": "Y", "r²SCAN+rVV10": 41.5, "r²SCAN": 40.5, "PBEsol": 40.7, "LDA": 37.6, "HSE06": 40.4}, {"member": "La", "r²SCAN+rVV10": 39.3, "r²SCAN": 38.1, "PBEsol": 37.9, "LDA": 35.2, "HSE06": 38.0}, {"member": "Gd", "r²SCAN+rVV10": 40.7, "r²SCAN": 39.6, "PBEsol": 39.9, "LDA": 37.0, "HSE06": 39.4}], "agreement": {"margin": 2.0, "all methods": {"on_each_member's_sign": {"agree": 6, "disagree": 0}, "on_each_pair's_order": {"agree": 7, "disagree": 0, "too_close_to_tell": 8}}, "r²SCAN against r²SCAN+rVV10": {"on_each_member's_sign": {"agree": 6, "disagree": 0}, "on_each_pair's_order": {"agree": 11, "disagree": 0, "too_close_to_tell": 4}, "mean_difference": -1.2, "mean_absolute_difference_as_percent_of_the_mean_size": 3.0, "mean_absolute_difference_in_changes_between_members_as_percent_of_their_mean_size": 11.0}, "PBEsol against r²SCAN+rVV10": {"on_each_member's_sign": {"agree": 6, "disagree": 0}, "on_each_pair's_order": {"agree": 10, "disagree": 0, "too_close_to_tell": 5}, "mean_difference": -0.667, "mean_absolute_difference_as_percent_of_the_mean_size": 1.8, "mean_absolute_difference_in_changes_between_members_as_percent_of_their_mean_size": 18.7}, "LDA against r²SCAN+rVV10": {"on_each_member's_sign": {"agree": 6, "disagree": 0}, "on_each_pair's_order": {"agree": 7, "disagree": 0, "too_close_to_tell": 8}, "mean_difference": -3.12, "mean_absolute_difference_as_percent_of_the_mean_size": 7.8, "mean_absolute_difference_in_changes_between_members_as_percent_of_their_mean_size": 44.4}, "HSE06 against r²SCAN+rVV10": {"on_each_member's_sign": {"agree": 6, "disagree": 0}, "on_each_pair's_order": {"agree": 11, "disagree": 0, "too_close_to_tell": 4}, "mean_difference": -1.2, "mean_absolute_difference_as_percent_of_the_mean_size": 3.0, "mean_absolute_difference_in_changes_between_members_as_percent_of_their_mean_size": 11.0}}}, {"quantity": "the barrier to uniform reversal across the cation planes, in meV per formula unit", "methods_and_checks": ["DFT, from structures that the learned potential PET-MAD proposed. Each semilocal functional has its own relaxations, and any other method is a single point on those of r²SCAN+rVV10. A barrier is its top over the starting state, so it leaves out the larger climb from any lower structure on the way. Barriers have no measured values. The nearest checks against measurements follow, for r²SCAN+rVV10. The steepest slope of a uniform reversal's energy against its polarisation, on the route where it's least, against the coercive fields along c of (111) HfO2 films with Ce, Y or Zr: 7.7 times as large on 5 values (mark 50%). This missed our marks. Films switch by nuclei and moving walls."], "members": [{"member": "Al", "r²SCAN+rVV10": 124.8, "r²SCAN": 138.8, "PBEsol": 128.9, "LDA": 123.7, "HSE06": 159.1}, {"member": "Ga", "r²SCAN+rVV10": 121.7, "r²SCAN": 135.2, "PBEsol": 127.2, "LDA": 123.4, "HSE06": 155.8}, {"member": "Sc", "r²SCAN+rVV10": 126.3, "r²SCAN": 138.6, "PBEsol": 131.4, "LDA": 128.4, "HSE06": 159.0}, {"member": "Y", "r²SCAN+rVV10": 127.7, "r²SCAN": 140.3, "PBEsol": 133.5, "LDA": 130.6, "HSE06": 161.0}, {"member": "La", "r²SCAN+rVV10": 126.0, "r²SCAN": 138.3, "PBEsol": 132.0, "LDA": 129.7, "HSE06": 158.9}, {"member": "Gd", "r²SCAN+rVV10": 126.8, "r²SCAN": 139.4, "PBEsol": 132.7, "LDA": 129.8, "HSE06": 160.2}], "agreement": {"margin": 2.0, "all methods": {"on_each_member's_sign": {"agree": 6, "disagree": 0}, "on_each_pair's_order": {"agree": 4, "disagree": 0, "too_close_to_tell": 11}}, "r²SCAN against r²SCAN+rVV10": {"on_each_member's_sign": {"agree": 6, "disagree": 0}, "on_each_pair's_order": {"agree": 5, "disagree": 0, "too_close_to_tell": 10}, "mean_difference": 12.9, "mean_absolute_difference_as_percent_of_the_mean_size": 10.3, "mean_absolute_difference_in_changes_between_members_as_percent_of_their_mean_size": 33.3}, "PBEsol against r²SCAN+rVV10": {"on_each_member's_sign": {"agree": 6, "disagree": 0}, "on_each_pair's_order": {"agree": 5, "disagree": 0, "too_close_to_tell": 10}, "mean_difference": 5.4, "mean_absolute_difference_as_percent_of_the_mean_size": 4.3, "mean_absolute_difference_in_changes_between_members_as_percent_of_their_mean_size": 33.6}, "LDA against r²SCAN+rVV10": {"on_each_member's_sign": {"agree": 6, "disagree": 0}, "on_each_pair's_order": {"agree": 5, "disagree": 0, "too_close_to_tell": 10}, "mean_difference": 2.05, "mean_absolute_difference_as_percent_of_the_mean_size": 1.9, "mean_absolute_difference_in_changes_between_members_as_percent_of_their_mean_size": 79.1}, "HSE06 against r²SCAN+rVV10": {"on_each_member's_sign": {"agree": 6, "disagree": 0}, "on_each_pair's_order": {"agree": 5, "disagree": 0, "too_close_to_tell": 10}, "mean_difference": 33.4, "mean_absolute_difference_as_percent_of_the_mean_size": 26.6, "mean_absolute_difference_in_changes_between_members_as_percent_of_their_mean_size": 32.2}}}, {"quantity": "the barrier on the lowest free path found, in meV per formula unit", "methods_and_checks": ["DFT, from structures that the learned potential PET-MAD proposed. Each semilocal functional has its own relaxations, and any other method is a single point on those of r²SCAN+rVV10. A barrier is its top over the starting state, so it leaves out the larger climb from any lower structure on the way. On a free path the rows of atoms needn't reverse in step, so its barrier depends on the cell's size. The main method is r²SCAN+rVV10. The other methods have only the saddle that is highest in the main one. Barriers have no measured values. The nearest checks against measurements follow, for r²SCAN+rVV10. The steepest slope of a uniform reversal's energy against its polarisation, on the route where it's least, against the coercive fields along c of (111) HfO2 films with Ce, Y or Zr: 7.7 times as large on 5 values (mark 50%). This missed our marks. Films switch by nuclei and moving walls."], "members": [{"member": "Al", "r²SCAN+rVV10": 31.5, "r²SCAN": 30.8, "PBEsol": 31.8, "LDA": 28.2, "HSE06": 31.1}, {"member": "Ga", "r²SCAN+rVV10": 33.3, "r²SCAN": 32.1, "PBEsol": 33.5, "LDA": 30.7, "HSE06": 32.7}, {"member": "Sc", "note": "Its rows are in step at its top.", "r²SCAN+rVV10": 43.9, "r²SCAN": 42.9, "PBEsol": 42.7, "LDA": 39.1, "HSE06": 42.9}, {"member": "Y", "note": "Its rows are in step at its top.", "r²SCAN+rVV10": 40.5, "r²SCAN": 39.6, "PBEsol": 39.5, "LDA": 35.5, "HSE06": 39.4}, {"member": "La", "note": "Its rows are in step at its top.", "r²SCAN+rVV10": 37.4, "r²SCAN": 36.5, "PBEsol": 35.9, "LDA": 32.4, "HSE06": 36.2}, {"member": "Gd", "note": "Its rows are in step at its top.", "r²SCAN+rVV10": 39.3, "r²SCAN": 38.5, "PBEsol": 38.4, "LDA": 34.6, "HSE06": 38.3}], "agreement": {"margin": 2.0, "all methods": {"on_each_member's_sign": {"agree": 6, "disagree": 0}, "on_each_pair's_order": {"agree": 11, "disagree": 0, "too_close_to_tell": 4}}, "r²SCAN against r²SCAN+rVV10": {"on_each_member's_sign": {"agree": 6, "disagree": 0}, "on_each_pair's_order": {"agree": 12, "disagree": 0, "too_close_to_tell": 3}, "mean_difference": -0.917, "mean_absolute_difference_as_percent_of_the_mean_size": 2.4, "mean_absolute_difference_in_changes_between_members_as_percent_of_their_mean_size": 3.6}, "PBEsol against r²SCAN+rVV10": {"on_each_member's_sign": {"agree": 6, "disagree": 0}, "on_each_pair's_order": {"agree": 12, "disagree": 0, "too_close_to_tell": 3}, "mean_difference": -0.683, "mean_absolute_difference_as_percent_of_the_mean_size": 2.3, "mean_absolute_difference_in_changes_between_members_as_percent_of_their_mean_size": 15.6}, "LDA against r²SCAN+rVV10": {"on_each_member's_sign": {"agree": 6, "disagree": 0}, "on_each_pair's_order": {"agree": 11, "disagree": 0, "too_close_to_tell": 4}, "mean_difference": -4.23, "mean_absolute_difference_as_percent_of_the_mean_size": 11.2, "mean_absolute_difference_in_changes_between_members_as_percent_of_their_mean_size": 20.1}, "HSE06 against r²SCAN+rVV10": {"on_each_member's_sign": {"agree": 6, "disagree": 0}, "on_each_pair's_order": {"agree": 12, "disagree": 0, "too_close_to_tell": 3}, "mean_difference": -0.883, "mean_absolute_difference_as_percent_of_the_mean_size": 2.3, "mean_absolute_difference_in_changes_between_members_as_percent_of_their_mean_size": 6.4}}}, {"quantity": "the polarisation that reverses by the tetragonal structure, in μC/cm²", "methods_and_checks": ["DFT, from structures that the learned potential PET-MAD proposed. Each semilocal functional has its own relaxations, and any other method is a single point on those of r²SCAN+rVV10. The nearest checks against measurements follow, for r²SCAN+rVV10. The polarisation by the tetragonal route, against spontaneous ones inferred from Y-doped HfO2 films: 12% off on 3 values (mark 20%). This met our marks. That polarisation, against √3 times the remanent one of (111) HfO2 films with Ce, Y or Zr: 2.1 times as large on 5 values (mark 20%); the changes are 46% off; 2 of 2 go the right way. This missed our marks. A remanent value counts only the part of a film that is polar and switches."], "members": [{"member": "Al", "r²SCAN+rVV10": 49.2, "r²SCAN": 46.9, "PBEsol": 50.3, "LDA": 52.7}, {"member": "Ga", "r²SCAN+rVV10": 49.8, "r²SCAN": 47.6, "PBEsol": 50.7, "LDA": 52.9}, {"member": "Sc", "r²SCAN+rVV10": 52.3, "r²SCAN": 50.4, "PBEsol": 53.0, "LDA": 54.9}, {"member": "Y", "r²SCAN+rVV10": 51.7, "r²SCAN": 49.8, "PBEsol": 52.4, "LDA": 54.3}, {"member": "La", "r²SCAN+rVV10": 51.1, "r²SCAN": 49.0, "PBEsol": 51.7, "LDA": 53.6}, {"member": "Gd", "r²SCAN+rVV10": 51.7, "r²SCAN": 49.7, "PBEsol": 52.4, "LDA": 54.3}], "agreement": {"margin": 0.3, "all methods": {"on_each_member's_sign": {"agree": 6, "disagree": 0}, "on_each_pair's_order": {"agree": 13, "disagree": 0, "too_close_to_tell": 2}}, "r²SCAN against r²SCAN+rVV10": {"on_each_member's_sign": {"agree": 6, "disagree": 0}, "on_each_pair's_order": {"agree": 14, "disagree": 0, "too_close_to_tell": 1}, "mean_difference": -2.07, "mean_absolute_difference_as_percent_of_the_mean_size": 4.1, "mean_absolute_difference_in_changes_between_members_as_percent_of_their_mean_size": 13.8}, "PBEsol against r²SCAN+rVV10": {"on_each_member's_sign": {"agree": 6, "disagree": 0}, "on_each_pair's_order": {"agree": 14, "disagree": 0, "too_close_to_tell": 1}, "mean_difference": 0.783, "mean_absolute_difference_as_percent_of_the_mean_size": 1.5, "mean_absolute_difference_in_changes_between_members_as_percent_of_their_mean_size": 14.2}, "LDA against r²SCAN+rVV10": {"on_each_member's_sign": {"agree": 6, "disagree": 0}, "on_each_pair's_order": {"agree": 13, "disagree": 0, "too_close_to_tell": 2}, "mean_difference": 2.82, "mean_absolute_difference_as_percent_of_the_mean_size": 5.5, "mean_absolute_difference_in_changes_between_members_as_percent_of_their_mean_size": 29.8}}}, {"quantity": "the polarisation that reverses across the cation planes, in μC/cm²", "methods_and_checks": ["DFT, from structures that the learned potential PET-MAD proposed. Each semilocal functional has its own relaxations, and any other method is a single point on those of r²SCAN+rVV10. The nearest checks against measurements follow, for r²SCAN+rVV10. The polarisation by the tetragonal route, against spontaneous ones inferred from Y-doped HfO2 films: 12% off on 3 values (mark 20%). This met our marks. That polarisation, against √3 times the remanent one of (111) HfO2 films with Ce, Y or Zr: 2.1 times as large on 5 values (mark 20%); the changes are 46% off; 2 of 2 go the right way. This missed our marks. A remanent value counts only the part of a film that is polar and switches."], "members": [{"member": "Al", "r²SCAN+rVV10": 68.9, "r²SCAN": 70.4, "PBEsol": 68.5, "LDA": 68.1}, {"member": "Ga", "r²SCAN+rVV10": 68.3, "r²SCAN": 69.9, "PBEsol": 68.0, "LDA": 67.6}, {"member": "Sc", "r²SCAN+rVV10": 65.6, "r²SCAN": 66.9, "PBEsol": 65.4, "LDA": 65.3}, {"member": "Y", "r²SCAN+rVV10": 65.5, "r²SCAN": 66.9, "PBEsol": 65.4, "LDA": 65.3}, {"member": "La", "r²SCAN+rVV10": 65.8, "r²SCAN": 67.2, "PBEsol": 65.8, "LDA": 65.6}, {"member": "Gd", "r²SCAN+rVV10": 65.4, "r²SCAN": 66.9, "PBEsol": 65.3, "LDA": 65.3}], "agreement": {"margin": 0.3, "all methods": {"on_each_member's_sign": {"agree": 6, "disagree": 0}, "on_each_pair's_order": {"agree": 9, "disagree": 0, "too_close_to_tell": 6}}, "r²SCAN against r²SCAN+rVV10": {"on_each_member's_sign": {"agree": 6, "disagree": 0}, "on_each_pair's_order": {"agree": 9, "disagree": 0, "too_close_to_tell": 6}, "mean_difference": 1.45, "mean_absolute_difference_as_percent_of_the_mean_size": 2.2, "mean_absolute_difference_in_changes_between_members_as_percent_of_their_mean_size": 7.3}, "PBEsol against r²SCAN+rVV10": {"on_each_member's_sign": {"agree": 6, "disagree": 0}, "on_each_pair's_order": {"agree": 10, "disagree": 0, "too_close_to_tell": 5}, "mean_difference": -0.183, "mean_absolute_difference_as_percent_of_the_mean_size": 0.3, "mean_absolute_difference_in_changes_between_members_as_percent_of_their_mean_size": 10.3}, "LDA against r²SCAN+rVV10": {"on_each_member's_sign": {"agree": 6, "disagree": 0}, "on_each_pair's_order": {"agree": 9, "disagree": 0, "too_close_to_tell": 6}, "mean_difference": -0.383, "mean_absolute_difference_as_percent_of_the_mean_size": 0.6, "mean_absolute_difference_in_changes_between_members_as_percent_of_their_mean_size": 19.5}}}]}